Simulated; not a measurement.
{"series": "Loss of PMe3 from Zn(PMe3)Z2 as a neutral molecule, in the gas", "what_changes": "the ligand Z, which stays", "about": "These values are gathered from the members' own records, and the series may have further members that aren't given here. A pair of members is compared in the methods that have both. The methods disagree on it if two put it in opposite orders, each by more than any stated margin, and it's otherwise too close to tell if one is within that margin. Signs are counted likewise. A percentage is null where the mean size is within the margin. Agreement between methods doesn't show that they're right.", "quantities": [{"quantity": "the reaction's enthalpy at 298 K, in kJ/mol", "methods_and_checks": ["Single points, in Gaussian bases, on PBE0-D3(BJ) structures, with shared vibrational and spin–orbit terms. CCSD(T) is in a triple-zeta basis, with MP2's correction to quadruple zeta. A member may never have been made. The check that follows covers only the members that are marked as within it. On 25 measured binding enthalpies of neutral ligands (mostly CO on transition metals, and amines and ethers on group 13), ωB97M-V is off by a mean of 13 kJ/mol (12%), and misses the marks that were set beforehand."], "members": [{"member": "ZnMe2(PMe3) (Z = Me)", "ωB97M-V": 24.1, "PBE0-D3(BJ)": 31.1, "r²SCAN-D4": 30.3, "ωB97M(2)": 25.6, "CCSD(T)": 27.3}, {"member": "ZnEt2(PMe3) (Z = Et)", "ωB97M-V": 32.6, "PBE0-D3(BJ)": 38.3, "r²SCAN-D4": 36.5, "ωB97M(2)": 32.4, "CCSD(T)": 34.0}, {"member": "ZnCl2(PMe3) (Z = Cl)", "ωB97M-V": 94.0, "PBE0-D3(BJ)": 104.9, "r²SCAN-D4": 105.7, "ωB97M(2)": 97.1, "CCSD(T)": 97.9}, {"member": "Zn(acac)2(PMe3) (Z = acac, acetylacetonato)", "ωB97M-V": 39.7, "PBE0-D3(BJ)": 43.5, "r²SCAN-D4": 45.3, "ωB97M(2)": 39.3}], "agreement": {"margin": 4.0, "all methods": {"on_each_member's_sign": {"agree": 4, "disagree": 0}, "on_each_pair's_order": {"agree": 6, "disagree": 0}}, "PBE0-D3(BJ) against ωB97M-V": {"on_each_member's_sign": {"agree": 4, "disagree": 0}, "on_each_pair's_order": {"agree": 6, "disagree": 0}, "mean_difference": 6.85, "mean_absolute_difference_as_percent_of_the_mean_size": 14.4, "mean_absolute_difference_in_changes_between_members_as_percent_of_their_mean_size": 10.4}, "r²SCAN-D4 against ωB97M-V": {"on_each_member's_sign": {"agree": 4, "disagree": 0}, "on_each_pair's_order": {"agree": 6, "disagree": 0}, "mean_difference": 6.85, "mean_absolute_difference_as_percent_of_the_mean_size": 14.4, "mean_absolute_difference_in_changes_between_members_as_percent_of_their_mean_size": 11.1}, "ωB97M(2) against ωB97M-V": {"on_each_member's_sign": {"agree": 4, "disagree": 0}, "on_each_pair's_order": {"agree": 6, "disagree": 0}, "mean_difference": 1.0, "mean_absolute_difference_as_percent_of_the_mean_size": 2.7, "mean_absolute_difference_in_changes_between_members_as_percent_of_their_mean_size": 5.6}, "CCSD(T) against ωB97M-V": {"on_each_member's_sign": {"agree": 3, "disagree": 0}, "on_each_pair's_order": {"agree": 3, "disagree": 0}, "mean_difference": 2.83, "mean_absolute_difference_as_percent_of_the_mean_size": 5.6, "mean_absolute_difference_in_changes_between_members_as_percent_of_their_mean_size": 3.6}}}, {"quantity": "the length of the bond that breaks, in Å", "methods_and_checks": ["Relaxed in PBE0-D3(BJ), in the DFT code. On 33 measured gas-phase bond lengths, PBE0-D3(BJ) is off by a mean of 0.009 Å (0.5%), and passes the marks that were set beforehand."], "members": [{"member": "ZnMe2(PMe3) (Z = Me)", "PBE0-D3(BJ)": 2.676}, {"member": "ZnEt2(PMe3) (Z = Et)", "PBE0-D3(BJ)": 2.696}, {"member": "ZnCl2(PMe3) (Z = Cl)", "PBE0-D3(BJ)": 2.386}, {"member": "Zn(acac)2(PMe3) (Z = acac, acetylacetonato)", "PBE0-D3(BJ)": 2.401}]}]}